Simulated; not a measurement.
{"formula": "Zr3SiO8", "space_group": "I-42m", "property": "point defect", "of": {"defect": "interstitial O"}, "method": {"name": "HSE06 supercell at one k-point, with the atoms held where r²SCAN left them after a search in PBEsol, and corrected for its size, with a higher spin's energy counted from its closed shell's by a second code", "program": "VASP 6.6.1, with our DFT code for the band gap and the permittivities, our DFT code for the energy of a higher spin against its closed shell, and pydefect 0.10.1 for the correction", "known_error": "This sort of defect wasn't checked systematically, but donors' levels deeper than 0.1 eV were 0.3 eV from measured ones on average, and anion vacancies' 0.5 eV. None of those checks against measurement had a state whose energy was counted from its closed shell's by a second code, as one is here."}, "notes": ["Charges from +2 to −2 were calculated, in a supercell of 96 atoms whose images lie 9.9 Å apart. There, at one mean-value k-point, away from Γ, VASP relaxed 17 defect structures with PBEsol, and then, with r²SCAN, the best at each charge that the defect held. A relaxation stops, often at its first step in the second functional, once it is predicted to gain under 4 meV more in the first or 8 meV in the second, and that gain is counted. One that runs out of steps may have up to 50 meV left. The size correction (after Kumagai and Oba) uses a static permittivity of 16 to 24 by axis.", "The remaining notes are on the crystal's structure and ground state.", "The gap in r²SCAN is typically 20 to 30% too narrow, by our tests."], "caution": "Some of these results are doubtful; see the notes after them.", "structure": {"cell": {"a": 4.966, "c": 10.455}, "sites": [["Zr", "2a", 0, 0, 0], ["Zr", "4d", 0, 0.5, 0.25], ["Si", "2b", 0, 0, 0.5], ["O", "8i", 0.1893, 0.1893, 0.1613], ["O", "8i", 0.201, 0.201, 0.4161]], "relaxed_in": "r²SCAN", "starting_structure": "a calculated one from the Open Quantum Materials Database"}, "values": {"host_band_gap_eV": 5.66, "stable_charges": null, "transition_levels": [{"charges": "+2/+1", "above_valence_band_eV": 0.37, "below_conduction_band_eV": 5.28}, {"charges": "+1/0", "above_valence_band_eV": 1.11, "below_conduction_band_eV": 4.54}, {"charges": "0/-2", "above_valence_band_eV": 2.59, "below_conduction_band_eV": 3.07}]}, "ground_state": {"method": "r²SCAN", "program": "our DFT code", "energy_above_hull_meV_per_atom": 47, "magnetic_order": "none"}, "notes_on_the_results": {"notes": ["VASP then ran HSE06 on five of the defect's structures and on the perfect cell, with the atoms held. Those are the states that were stable in r²SCAN or might become so, and the hybrid hasn't tested any other charge. The valence-band top is the perfect cell's highest level, moved by r²SCAN's step from its k-point to the true top, and the gap of 5.7 eV is HSE06's by our DFT code.", "The study in r²SCAN has these doubts. A separate search, for the crystal's doping limits, found this defect lower, with a formation energy at the valence-band top of 13.44 eV at a charge of −3. So which charges are stable isn't settled, nor is any level or energy that this undercuts. The hybrid ran only on its structures, so a level beside a charge of −3 isn't settled here either.", "As the Fermi level rises through the gap, the defect's charge seems to go from +2 to +1, then 0, then −2. (+2/+1) lies 0.37 eV above the valence-band top and 5.28 eV below the conduction-band bottom. (+1/0) lies 1.11 eV above the valence-band top and 4.54 eV below the conduction-band bottom. (0/−2) lies 2.59 eV above the valence-band top and 3.07 eV below the conduction-band bottom. It takes more than one electron at once (negative U), and there the charge −1 lies 0.96 eV higher.", "At a charge of −2, it has 5 Zr at 2.22 to 2.35 Å and 8 O at 2.27 to 2.60 Å, and 2 O atoms have moved 0.8 Å away from it. At a charge of 0, it has 1 O at 1.45 Å. At a charge of +1, with one unpaired electron and 81% of the atoms' spin on two O, it has 1 O at 1.33 Å, and one Si atom has moved 0.7 Å away from it. At a charge of +2, with two unpaired electrons and 75% of the atoms' spin on two O, it has 1 O at 1.28 Å, and one Si atom has moved 0.9 Å away from it.", "Where a closed shell's last filled and first empty orbitals lay close in energy and were at least partly localised, our DFT code relaxed it in r²SCAN both without spin and as a triplet. For the charge of +2, where they lay 0.49 eV apart, the triplet was then relaxed in VASP too, and there it lies 0.16 eV lower than the closed shell, and so takes its place. Our DFT code then ran HSE06 on both spins, each held at its own structure in r²SCAN. The higher spin's energy is VASP's for the closed shell plus our DFT code's difference, and its atoms' spins are our DFT code's, by Hirshfeld's partition. In HSE06 the triplet at +2 is 0.34 eV lower than the closed shell, and takes its place. No state with opposed spins and no net moment was sought.", "At a charge of +2, HSE06 leaves a force of 2.5 eV/Å, net of any in the perfect cell, on an atom, so that state might gain up to some tenths of an eV by relaxing.", "Each charge's spin was chosen in PBEsol, unless a triplet was run as above, and at a k-point that splits degenerate levels, so a higher one may be the true one. Only its likeliest places were calculated, so a lower one may have been missed. Only the nearest neighbours are listed, so longer bonds may be left out.", "In the study in r²SCAN, the last hole at a charge of +2 is bound hardly more deeply, if at all, than one that traps itself in the perfect crystal, which gains 0.48 eV with its self-interaction avoided. So it may belong or pass to the host, and that charge may not be stable. HSE06 often makes so wide a gap too narrow, by a few tenths of an eV or, in the widest, by over 2 eV, so levels may lie further from one edge or both than is given, and one just inside the true gap may be missed."]}, "run_times": {"this_property": ["Our DFT code, r²SCAN single point (12 atoms, 75 k-points): 5 s on 4 vCPUs (Intel Xeon 6975P-C).", "Our DFT code, HSE06 single point with band energies (12 atoms, 75 k-points, bands at 4 k-points): 84 s on 16 vCPUs (AMD EPYC).", "Our DFT code, r²SCAN single point with band energies (12 atoms, 147 k-points, bands at 4 k-points): 6 s on 4 vCPUs (Intel Xeon 6975P-C).", "Our DFT code, r²SCAN DFPT Γ-point phonons, permittivity and Born charges with their ground state (12 atoms, 75 k-points, further k-points of its own for the field's response): 13 s on 16 vCPUs (AMD EPYC).", "pydefect, finite-size charge corrections, 23 runs: 2 to 4 s each on 4 vCPUs (AMD EPYC), summing to 62 s.", "Our DFT code, r²SCAN relaxation of a supercell's atoms, to compare its spins, 2 runs (97 atoms, 1 k-point): 95 s (3 steps) and 11 min (spin-polarised, 10 steps) on 4 vCPUs (Intel Xeon).", "Our DFT code, HSE06 single point of a supercell, to compare its spins, 2 runs (97 atoms, 1 k-point): 3.4 min and 7.4 min (spin-polarised) on 4 vCPUs (Intel Xeon).", "Its runs, timed or not, include those on the perfect crystal, and the semilocal search for the defect's structures."]}}